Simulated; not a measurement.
{"formula": "SrCaYRuO6", "space_group": "Pc", "property": "surface energy and band edges", "of": {"face": "(1 0 -1)", "terminations": ["O, with O at 0.22 Å and O at 0.64 Å beneath it as cut", "O, with O at 0.19 Å and O at 0.84 Å beneath it as cut"]}, "method": {"name": "r²SCAN on a slab", "program": "dft"}, "notes": ["The cut breaks 6.4 Ca–O (2.38 to 2.62 Å), 6.4 Sr–O (2.47 to 2.74 Å), 4.3 Ru–O (1.95 to 1.96 Å) and 4.3 Y–O (2.22 to 2.25 Å) bonds per nm², for the two new faces together.", "The slab's two sides differ, so its energy and stress are their means, and any pair of numbers is in the order of the terminations.", "The slab is bare and stoichiometric. A learned potential (PET-OMat) chose its cut.", "The remaining notes are on the crystal's structure and ground state.", "r²SCAN can choose the wrong magnetic order, or give one to a crystal that really has none."], "caution": "Some of these results are doubtful; see the notes after them.", "structure": {"cell": {"a": 5.656, "b": 5.798, "c": 9.804, "beta": 124.66}, "sites": [["Sr", "2a", 0, 0.21, 0], ["Ca", "2a", 0.4732, 0.3051, 0.5002], ["Y", "2a", 0.7402, 0.2457, 0.2508], ["Ru", "2a", 0.2392, 0.251, 0.7491], ["O", "2a", 0.014, 0.4519, 0.7938], ["O", "2a", 0.1139, 0.031, 0.3035], ["O", "2a", 0.3864, 0.4794, 0.1994], ["O", "2a", 0.4707, 0.0652, 0.6989], ["O", "2a", 0.5531, 0.2866, 0.9822], ["O", "2a", 0.9033, 0.2246, 0.5179]], "relaxed_in": "r²SCAN", "starting_structure": "a calculated one from the Materials Project", "slab": {"atoms": 120, "thickness_A": 17.0, "surface_cell": {"a": 9.93, "b": 9.93, "gamma": 108.6}}}, "values": {"mean_surface_energy_J_per_m2": null, "ionisation_energy_eV": null, "electron_affinity_eV": null}, "ground_state": {"method": "r²SCAN", "program": "dft", "energy_above_hull_meV_per_atom": 17, "magnetic_order": "antiferromagnetic"}, "notes_on_the_results": {"notes": ["As cut, the slab has an electric field inside, from a polar cut or from charge that passes between its sides, and it wasn't relaxed. Another termination of this face needn't have one. Such a field tilts a slab's levels, and makes its energy depend on its thickness. So its figures are unreliable, and none is given as a value.", "The remaining notes are on the crystal's structure and ground state.", "In rougher runs, whose k-points may differ, another magnetic order lies only 0.8 meV per Ru above the one that is given, and has a gap in r²SCAN that is about 0.3 eV narrower.", "Without a U, the gap in r²SCAN of a compound with moments on an open d shell can be several times too narrow.", "The ground state leaves out spin–orbit coupling, which is strong on Ru, and can change or remove the moments, and with them the order and any gap."], "on_the_method": {"known_error": "None applies, since it gives no value."}}, "run_times": {"this_property": ["The learned potential PET-OMat, first guess at the structure, which DFT may not use (40 atoms): 12 s on 4 vCPUs (Intel Xeon).", "The learned potential PET-OMat, screening and relaxations of candidate slabs, 8 runs: from 11 s (at most 96 atoms) to 9.5 min (at most 200 atoms, 9 faces) on 16 vCPUs, summing to 28 min.", "r²SCAN single point, 20 runs (spin-polarised): from 25 s (40 atoms, 3×3×3 k-mesh) to 17 min (200 atoms, 6 k-points, cell with vacuum) on 16 vCPUs, summing to 79 min.", "r²SCAN single point, 2 runs (200 atoms, 30 k-points, spin-polarised, cell with vacuum): 12 to 23 min each on 32 vCPUs.", "r²SCAN relaxation in a fixed cell (80 atoms, 4 k-points, spin-polarised, cell with vacuum, 7 steps): 78 s on 16 vCPUs (AMD EPYC).", "r²SCAN single point (80 atoms, 9 k-points, spin-polarised, cell with vacuum): 2.4 min on 16 vCPUs (Intel Xeon).", "r²SCAN single point, 2 runs (40 atoms, 45 k-points, spin-polarised): 98 s to 2.2 min each on 4 vCPUs (Intel Xeon 6975P-C).", "r²SCAN relaxation in a fixed cell, 5 runs (spin-polarised, cell with vacuum): from 1.9 min (80 atoms, 4 k-points, 7 steps) to 14 min (200 atoms, 6 k-points, 7 steps) on 16 vCPUs (AMD EPYC), summing to 27 min.", "r²SCAN single point with band energies, 4 runs (spin-polarised): from 13 s (40 atoms, 16 k-points, bands at 1 k-point) to 20 min (200 atoms, 9 k-points, bands at 14 k-points, cell with vacuum) on 16 vCPUs (AMD EPYC), summing to 31 min.", "HSE06 single point with band energies (40 atoms, 16 k-points, bands at 4 k-points, spin-polarised): 77 s on 32 vCPUs (AMD EPYC).", "HSE06 single point, 3 runs (4 k-points, spin-polarised, cell with vacuum): from 5.1 min (80 atoms) to 13 min (120 atoms) on 16 vCPUs (AMD EPYC), summing to 24 min.", "Together these used 70 vCPU-hours.", "These runs were for 9 cuts of its faces together."]}}